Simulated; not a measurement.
{"formula": "FeNi3", "space_group": "Pm-3m", "property": "relaxed structure and ground state", "method": {"name": "PBE+D3", "program": "dft", "in_general": "The crystal is relaxed with density functional theory in a plane-wave PAW code, using PBE+D3, with spin. That is PBE, a GGA functional, with the D3(BJ) correction for dispersion forces. DFT starts from a learned potential's guess (PET-MAD or PET-OMat) where that lies near the starting structure, and from the starting structure too where the guess goes far. A few collinear magnetic orders are tried wherever a moment survives, and the relaxation keeps the starting symmetry unless such an order lowers it. All this is at 0 K, for perfectly ordered crystals, without zero-point energy, spin–orbit coupling or a Hubbard U."}, "structure": {"cell": {"a": 3.506}, "sites": [["Fe", "1a", 0, 0, 0], ["Ni", "3c", 0, 0.5, 0.5]], "relaxed_in": "PBE+D3", "starting_structure": "a measured one from the Crystallography Open Database", "before_relaxation": {"space_group": "Pm-3m", "cell": {"a": 3.545}, "sites": [["Fe", "1a", 0, 0, 0], ["Ni", "3c", 0, 0.5, 0.5]]}}, "values": {"volume_Å3_per_atom": 10.78, "density_g_per_cm3": 8.93, "formation_energy_eV_per_atom": -0.082, "band_gap_eV": 0.0, "magnetic_order": "ferromagnetic", "net_spin_moment_μB_per_formula_unit": 4.78, "largest_atomic_spin_moment_μB": 2.87}, "measured": ["Measured at an unlisted temperature: a = 3.545 Å (Ahmed and Bevan, Mineralogical Magazine, 1981; COD 9013941). The relaxed volume is 3.3% smaller."], "notes_on_the_results": {"notes": ["Relaxed FeNi₃: space group Pm-3m, 4 atoms in the primitive cell, 10.78 Å³ per atom, 8.93 g/cm³", "Neighbours: Fe has 12 Ni at 2.48 Å [cuboctahedron]. Ni has 4 Fe at 2.48 Å and 8 Ni at 2.48 Å [cuboctahedron]. The shortest Fe–Fe distance is 3.51 Å.", "Formation energy: −0.082 eV per atom, from ferromagnetic bcc Fe (space group Im-3m) and ferromagnetic fcc Ni (space group Fm-3m).", "Magnetism: ferromagnetic, with a net moment of 4.78 μB per formula unit (μ₀M = 1.292 T). The moments within atomic spheres, whose radii are about 0.4 of each atom's shortest bond and so grow with it, are Fe 2.87, Ni 0.68 μB.", "This is the lowest state found from seven collinear starts. On the structure relaxed from parallel spins, rougher runs with fewer k-points give the states these energies in meV per Fe or Ni atom, by the share of Fe–Fe pairs that are opposed: parallel, 0; 1/6 at 3.51 Å, +35; 1/3 at 3.51 Å, +61; 2/3 at 3.51 Å, +66; all at 3.51 Å, +98. With each relaxed and with the full k-points, the best other state of short period lies 60 meV per Fe or Ni atom higher. An order that turns over less often, as with two layers up and two down, or unevenly, as with one spin in four, lies closer to parallel spins, at +35 meV per Fe or Ni atom in the rougher runs, but isn't counted as the best other state. The list leaves out the state without moments, which lies at +258.", "Band gap (PBE+D3): none, so it is a metal. The density of states at the Fermi level, averaged over about 0.1 eV, is 0.76 per eV per atom. Its spin polarisation is 59%, in favour of the minority spin."]}, "run_times": {"this_calculation": ["PBE+D3 single point, 11 runs: from 2 s (4 atoms, 686 k-points, light settings) to 22 s (16 atoms, 256 k-points, spin-polarised, light settings) on 4 vCPUs, summing to 91 s.", "PBE+D3 relaxation, 2 runs (4 atoms, spin-polarised, 4 steps): 29 s (864 k-points) and 83 s (5,324 k-points) on 4 vCPUs (Intel Xeon).", "PBE+D3 relaxation, 2 runs (8 atoms, 980 k-points, spin-polarised): 36 s (5 steps) and 56 s (2 steps) on 16 vCPUs.", "PBE+D3 single point with band energies (4 atoms, 5,324 k-points, bands at 176 k-points, spin-polarised): 17 s on 4 vCPUs (AMD EPYC).", "s-dftd3, D3 dispersion energies at several volumes (4 atoms): 1 s on 4 vCPUs (AMD EPYC).", "Together these used 39 vCPU-minutes."]}}